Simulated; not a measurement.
{"material": "NiBi₂ on O-terminated diamond(001)", "family": "contacts to diamond", "design": {"semiconductor": "diamond", "face": "(001)", "contact": "NiBi2", "termination": "O"}, "name": "NiBi₂ on O-terminated diamond(001)", "semiconductor": "diamond", "semiconductor_face": "(001)", "contact": "NiBi2", "contact_structure": "relaxed from COD 4003075", "contact_space_group": "C2/m", "spin": "none, so any magnetic order is left out", "terminating_element": "O", "segregated_element": null, "method": "Periodic cells of alternating semiconductor and contact, each with two interfaces and its own orientation of the contact, which takes the strain. The learned potential PET-MAD chose each cell's endings and arrangement. Our DFT code then relaxed all but the semiconductor's middle in r²SCAN (PAW, 480 eV). A barrier joins r²SCAN's Fermi level to the bulk's HSE06 band edges through the electrostatic potential in that middle, with spin–orbit coupling in the valence edge. It and the interface energy are means of the cell's two interfaces. The interface energy is against the bulk semiconductor and the strained contact, whose strain energy is the learned potential's, at the chemical potentials given, which are in the middle of any range that is left free, and against the pure element for any added atoms. That with no reservoir has each cell at the potentials that favour it least, of those that the two crystals allow. A relaxation has settled once its forces are under 0.12 eV/Å and the next step promises under 0.03 eV, or once they are under 0.35 eV/Å and two steps have gained under 0.03 eV.", "check_against_measurements": {"summary": "This method failed its comparison with measurements on such contacts. Against published hole barriers of 38 contacts on bare or terminated diamond, it was 0.62 eV off (root mean square), and 0.31 eV too high on average. The difference between two contacts or terminations was 0.66 eV off, which ties with the 0.67 eV of predicting none. Compounds and interface energies are unchecked. That comparison came before terminated faces were made to keep their order, and a rerun of most of those cases was no better. The calculated gap is 5.30 eV, against a measured 5.47 (as quoted by Baumann and Nemanich, Journal of Applied Physics 83, 2072, 1998). So these values are this method's, and aren't known to be a real contact's.", "properties": {}}, "notes": ["with one cell, the barrier is that of the arrangement found, and another search could give a different one", "the interface energy includes the added atoms' binding, against their own gas or crystal, so it can be negative", "every interface is clean and at 0 K; the search lets the outer 3 to 4 Å of each crystal mix, which for a reactive metal can take up most or all of the contact, as that may be only 11 Å thick", "the search is short and can miss the lowest arrangement, and the barriers have no image lowering or band bending", "the k-mesh is shifted to leave out the zone's centre, so states at a band's very edge aren't sampled; a negative barrier means that the Fermi level lies in the band, and its size is rough", "VASP supplied the band edges' small steps from the k-mesh to the true extrema, and the spin–orbit shift", "each face has one terminating atom for each of its outer atoms, and the search favoured arrangements that keep that layer on it under the contact"], "electron_barrier_eV": 3.07, "hole_barrier_eV": 2.23, "hse06_band_gap_eV": 5.3, "interface_energy_J_per_m2": -1.34, "interface_energy_with_no_reservoir_J_per_m2": -1.34, "values_are": "means over the cells", "cells_without_a_result": 0, "barrier_standard_error_eV": 0.52, "barrier_standard_error_is": "from the 0.52 eV by which such a contact's cells usually scatter", "chemical_potentials_against_the_elements_eV": {"C": 0.0, "Ni": 0.02, "Bi": 0.02}, "cells": [{"contact_face": "(310)", "contact_strains_percent": [1.9, 1.2], "area_angstrom2": 50.7, "formula": "C176Bi20Ni10O16", "electron_barrier_eV": 3.07, "hole_barrier_eV": 2.23, "interface_energy_J_per_m2": -1.34, "k_mesh": [6, 4, 1], "largest_force_eV_per_angstrom": 0.287, "relaxation_settled": true, "thickest_mixed_layer_angstrom": 0.0, "contact_atoms": 30, "contact_atoms_over_3.6_angstrom_from_the_semiconductors": 27, "structure_from_the_learned_potential": {"lattice_angstrom": [[-2.518, 5.035, 0.0], [-7.553, -5.035, 0.0], [-3.524, -0.652, 38.116]], "species": ["Bi", "Ni", "Ni", "Ni", "Bi", "Bi", "Bi", "Bi", "O", "O", "O", "O", "O", "O", "O", "O", "C", "C", "C", "C", "C", "C", "C", "C", "C", "C", "C", "C", "C", "C", "C", "C", "C", "C", "C", "C", "C", "C", "C", "C", "C", "C", "C", "C", "C", "C", "C", "C", "C", "C", "C", "C", "C", "C", "C", "C", "C", "C", "C", "C", "C", "C", "C", "C", "C", "C", "C", "C", "C", "C", "C", "C", "C", "C", "C", "C", "C", "C", "C", "C", "C", "C", "C", "C", "C", "C", "C", "C", "C", "C", "C", "C", "C", "C", "C", "C", "C", "C", "C", "C", "C", "C", "C", "C", "C", "C", "C", "C", "C", "C", "C", "C", "C", "C", "C", "C", "C", "C", "C", "C", "C", "C", "C", "C", "C", "C", "C", "C", "C", "C", "C", "C", "C", "C", "C", "C", "C", "C", "C", "C", "C", "C", "C", "C", "C", "C", "C", "C", "C", "C", "C", "C", "C", "C", "C", "C", "C", "C", "C", "C", "C", "C", "C", "C", "C", "C", "C", "C", "C", "C", "C", "C", "C", "C", "C", "C", "C", "C", "C", "C", "C", "C", "C", "C", "C", "C", "C", "C", "C", "C", "C", "C", "O", "O", "O", "O", "O", "O", "O", "O", "Bi", "Bi", "Bi", "Bi", "Ni", "Ni", "Ni", "Bi", "Bi", "Bi", "Ni", "Bi", "Bi", "Ni", "Bi", "Bi", "Ni", "Bi", "Bi", "Ni", "Bi", "Bi"], "cartesian_positions_angstrom": [[-2.893, 2.26, -15.47], [-5.262, 0.795, -15.318], [-3.114, 0.305, -13.763], [-4.894, 2.702, -13.773], [-0.672, -0.335, -13.347], [-4.959, -3.168, -13.766], [-5.348, -0.0, -12.614], [-2.543, 1.944, -11.654], [-3.833, 1.245, -10.131], [-1.208, 1.233, -10.136], [-6.308, 1.263, -10.076], [-6.286, -3.776, -10.088], [-7.554, -1.254, -9.682], [-2.515, 3.796, -9.694], [-5.025, -1.258, -9.696], [-2.504, -1.275, -9.683], [-6.289, -1.261, -8.882], [-6.318, -3.779, -8.895], [-3.364, 1.263, -8.865], [-6.267, 1.256, -8.882], [-3.758, -1.261, -8.874], [-8.815, -1.262, -8.862], [-1.663, 1.257, -8.873], [-3.789, 3.777, -8.849], [-6.281, -0.006, -8.026], [-6.274, 2.516, -8.023], [-8.824, -0.001, -8.022], [-6.3, -2.517, -8.026], [-1.307, 0.0, -8.0], [-3.725, -0.002, -8.013], [-3.73, 2.518, -8.001], [-1.299, 2.52, -8.004], [-5.016, 0.01, -7.137], [-5.011, 2.506, -7.125], [-0.019, 0.013, -7.131], [-7.567, -2.531, -7.133], [-7.553, 0.009, -7.126], [-5.026, -2.525, -7.128], [-2.514, 2.555, -7.08], [-2.519, -0.028, -7.077], [-5.028, -1.26, -6.242], [-5.03, 1.257, -6.238], [-7.556, -1.258, -6.243], [-7.561, -3.777, -6.238], [-7.554, 1.261, -6.234], [-2.518, 1.263, -6.215], [-2.52, 3.792, -6.211], [-2.513, -1.268, -6.21], [-6.294, 1.259, -5.348], [-6.296, -3.774, -5.347], [-6.293, -1.256, -5.352], [-3.777, -1.27, -5.34], [-8.808, -1.246, -5.338], [-1.262, 1.262, -5.338], [-3.775, 1.258, -5.337], [-3.775, 3.777, -5.327], [-6.296, 0.003, -4.457], [-6.294, -2.516, -4.456], [-8.809, 0.005, -4.45], [-1.26, 2.52, -4.451], [-3.779, -0.004, -4.45], [-1.258, 0.003, -4.445], [-3.776, 2.517, -4.445], [-3.775, -2.519, -4.45], [-2.518, 0.0, -3.561], [-2.518, 2.518, -3.561], [-10.071, 0.0, -3.561], [-7.553, -2.518, -3.561], [-7.553, 0.0, -3.561], [-5.036, -2.518, -3.561], [-5.036, 0.0, -3.561], [-5.036, 2.518, -3.561], [-2.518, 1.259, -2.67], [-2.518, 3.777, -2.67], [-7.553, -3.777, -2.67], [-7.553, -1.259, -2.67], [-7.553, 1.259, -2.67], [-5.036, -1.259, -2.67], [-5.036, 1.259, -2.67], [-2.518, -1.259, -2.67], [-3.777, 3.777, -1.78], [-1.259, 1.259, -1.78], [-8.812, -1.259, -1.78], [-6.294, -3.777, -1.78], [-6.294, -1.259, -1.78], [-6.294, 1.259, -1.78], [-3.777, -1.259, -1.78], [-3.777, 1.259, -1.78], [-1.259, 0.0, -0.89], [-1.259, 2.518, -0.89], [-8.812, 0.0, -0.89], [-6.294, -2.518, -0.89], [-6.294, 0.0, -0.89], [-6.294, 2.518, -0.89], [-3.777, 0.0, -0.89], [-3.777, 2.518, -0.89], [-2.518, 2.518, 0.0], [-10.071, 0.0, 0.0], [-7.553, -2.518, 0.0], [-7.553, 0.0, 0.0], [-5.036, -2.518, 0.0], [-5.036, 0.0, 0.0], [-5.036, 2.518, 0.0], [-2.518, 0.0, 0.0], [-2.518, 3.777, 0.89], [-7.553, -3.777, 0.89], [-7.553, -1.259, 0.89], [-7.553, 1.259, 0.89], [-5.036, -1.259, 0.89], [-5.036, 1.259, 0.89], [-2.518, -1.259, 0.89], [-2.518, 1.259, 0.89], [-1.259, 1.259, 1.78], [-8.812, -1.259, 1.78], [-6.294, -3.777, 1.78], [-6.294, -1.259, 1.78], [-6.294, 1.259, 1.78], [-3.777, -1.259, 1.78], [-3.777, 1.259, 1.78], [-3.777, 3.777, 1.78], [-8.812, -2.518, 2.67], [-8.812, 0.0, 2.67], [-6.294, -2.518, 2.67], [-6.294, 0.0, 2.67], [-6.294, 2.518, 2.67], [-3.777, 0.0, 2.67], [-3.777, 2.518, 2.67], [-1.259, 0.0, 2.67], [-10.071, 0.0, 3.561], [-7.553, -2.518, 3.561], [-7.553, 0.0, 3.561], [-5.036, -2.518, 3.561], [-5.036, 0.0, 3.561], [-5.036, 2.518, 3.561], [-2.518, 0.0, 3.561], [-2.518, 2.518, 3.561], [-2.518, 1.26, 4.446], [-5.036, 1.259, 4.446], [-7.554, 1.258, 4.446], [-2.519, -1.26, 4.447], [-7.557, -1.258, 4.448], [-5.036, -1.259, 4.446], [-2.518, 3.776, 4.448], [-7.552, -3.775, 4.447], [-3.778, -1.259, 5.338], [-6.296, 1.256, 5.336], [-6.297, -1.26, 5.336], [-6.294, -3.78, 5.335], [-3.776, 1.257, 5.333], [-8.814, -1.26, 5.341], [-1.259, 1.257, 5.335], [-3.776, 3.776, 5.336], [-6.298, -0.003, 6.226], [-3.777, 0.002, 6.224], [-6.293, -2.521, 6.226], [-1.261, -0.001, 6.225], [-8.813, 0.002, 6.226], [-6.298, 2.516, 6.226], [-1.26, 2.515, 6.23], [-3.782, 2.515, 6.225], [-7.558, -0.001, 7.116], [-2.517, -0.002, 7.111], [-5.038, -2.522, 7.118], [-5.036, -0.002, 7.11], [-7.553, -2.516, 7.116], [-5.039, 2.513, 7.115], [-2.522, 2.514, 7.117], [-10.071, 0.001, 7.11], [-2.518, -1.263, 8.0], [-5.04, -1.262, 7.998], [-7.559, 1.259, 8.005], [-7.554, -1.262, 8.003], [-5.034, 1.256, 7.998], [-2.519, 1.257, 8.002], [-7.557, -3.775, 8.002], [-2.518, 3.775, 7.998], [-8.813, -1.256, 8.908], [-3.78, -1.252, 8.898], [-6.293, 1.248, 8.896], [-1.26, 1.25, 8.912], [-3.776, 1.247, 8.898], [-3.774, 3.778, 8.897], [-6.297, -1.256, 8.899], [-6.301, -3.781, 8.904], [-1.272, 2.516, 9.765], [-8.802, 0.001, 9.758], [-1.267, -0.007, 9.762], [-3.78, -2.521, 9.752], [-6.293, -0.004, 9.753], [-6.31, -2.515, 9.761], [-3.769, 2.513, 9.742], [-3.785, -0.002, 9.758], [-7.554, -5.038, 10.587], [-2.522, 0.0, 10.589], [-7.555, 0.004, 10.578], [-5.038, -0.006, 10.577], [-1.263, 2.541, 10.991], [-3.793, -2.519, 10.951], [-6.296, -2.511, 10.963], [-3.81, 2.536, 10.953], [-3.569, 1.178, 13.318], [-7.126, -0.534, 13.449], [-2.898, 4.822, 13.416], [-3.968, -1.989, 14.182], [-1.211, 2.386, 12.946], [-6.31, -3.418, 14.261], [-6.074, -1.383, 15.832], [-4.518, 0.75, 16.322], [-7.887, 0.714, 16.516], [-8.506, -2.713, 15.563], [-6.312, 2.882, 16.894], [-3.942, 4.204, 17.061], [-5.859, -1.539, 18.559], [-3.494, -0.113, 18.627], [-1.876, 1.961, 19.243], [-5.382, 2.09, 19.33], [-3.779, 4.142, 19.82], [-8.959, 0.373, 20.08], [-3.368, -0.156, 21.361], [-0.979, 1.038, 21.645], [-6.995, -1.858, 22.155], [-2.976, 3.28, 22.256]]}, "structure_relaxed_in_r2scan": {"lattice_angstrom": [[-2.518, 5.035, 0.0], [-7.553, -5.035, 0.0], [-3.444, -0.398, 38.006]], "species": ["Bi", "Ni", "Ni", "Ni", "Bi", "Bi", "Bi", "Bi", "O", "O", "O", "O", "O", "O", "O", "O", "C", "C", "C", "C", "C", "C", "C", "C", "C", "C", "C", "C", "C", "C", "C", "C", "C", "C", "C", "C", "C", "C", "C", "C", "C", "C", "C", "C", "C", "C", "C", "C", "C", "C", "C", "C", "C", "C", "C", "C", "C", "C", "C", "C", "C", "C", "C", "C", "C", "C", "C", "C", "C", "C", "C", "C", "C", "C", "C", "C", "C", "C", "C", "C", "C", "C", "C", "C", "C", "C", "C", "C", "C", "C", "C", "C", "C", "C", "C", "C", "C", "C", "C", "C", "C", "C", "C", "C", "C", "C", "C", "C", "C", "C", "C", "C", "C", "C", "C", "C", "C", "C", "C", "C", "C", "C", "C", "C", "C", "C", "C", "C", "C", "C", "C", "C", "C", "C", "C", "C", "C", "C", "C", "C", "C", "C", "C", "C", "C", "C", "C", "C", "C", "C", "C", "C", "C", "C", "C", "C", "C", "C", "C", "C", "C", "C", "C", "C", "C", "C", "C", "C", "C", "C", "C", "C", "C", "C", "C", "C", "C", "C", "C", "C", "C", "C", "C", "C", "C", "C", "C", "C", "C", "C", "C", "C", "O", "O", "O", "O", "O", "O", "O", "O", "Bi", "Bi", "Bi", "Bi", "Ni", "Ni", "Ni", "Bi", "Bi", "Bi", "Ni", "Bi", "Bi", "Ni", "Bi", "Bi", "Ni", "Bi", "Bi", "Ni", "Bi", "Bi"], "cartesian_positions_angstrom": [[-3.084, 2.099, -15.414], [-5.394, 0.656, -15.3], [-3.213, 0.12, -13.752], [-5.05, 2.606, -13.727], [-0.755, -0.485, -13.343], [-5.085, -3.301, -13.794], [-5.419, -0.162, -12.629], [-2.497, 1.83, -11.788], [-3.806, 1.244, -10.155], [-1.207, 1.218, -10.129], [-6.255, 1.274, -10.077], [-6.323, -3.775, -10.085], [-7.56, -1.257, -9.679], [-2.528, 3.794, -9.698], [-5.026, -1.261, -9.694], [-2.509, -1.28, -9.697], [-6.291, -1.261, -8.881], [-6.322, -3.776, -8.894], [-3.367, 1.261, -8.89], [-6.268, 1.262, -8.884], [-3.75, -1.257, -8.876], [-8.829, -1.26, -8.87], [-1.654, 1.254, -8.883], [-3.789, 3.778, -8.861], [-6.285, -0.004, -8.026], [-6.28, 2.522, -8.02], [-8.826, -0.002, -8.023], [-6.306, -2.514, -8.024], [-1.302, 0.001, -8.009], [-3.729, 0.001, -8.022], [-3.733, 2.518, -8.014], [-1.302, 2.52, -8.014], [-5.014, 0.01, -7.142], [-5.014, 2.503, -7.13], [-0.021, 0.014, -7.13], [-7.575, -2.529, -7.136], [-7.556, 0.005, -7.127], [-5.034, -2.52, -7.128], [-2.518, 2.553, -7.085], [-2.516, -0.032, -7.084], [-5.03, -1.258, -6.243], [-5.031, 1.255, -6.24], [-7.558, -1.259, -6.242], [-7.56, -3.775, -6.237], [-7.555, 1.26, -6.238], [-2.52, 1.26, -6.218], [-2.524, 3.792, -6.214], [-2.514, -1.274, -6.215], [-6.294, 1.258, -5.347], [-6.296, -3.774, -5.345], [-6.294, -1.257, -5.351], [-3.778, -1.266, -5.339], [-8.811, -1.251, -5.339], [-1.262, 1.26, -5.338], [-3.777, 1.258, -5.338], [-3.778, 3.777, -5.328], [-6.294, 0.001, -4.456], [-6.294, -2.516, -4.456], [-8.811, 0.003, -4.451], [-1.258, 2.52, -4.45], [-3.777, -0.002, -4.45], [-1.26, 0.001, -4.446], [-3.776, 2.517, -4.446], [-3.778, -2.52, -4.451], [-2.518, 0.0, -3.561], [-2.518, 2.518, -3.561], [-10.071, 0.0, -3.561], [-7.553, -2.518, -3.561], [-7.553, 0.0, -3.561], [-5.036, -2.518, -3.561], [-5.036, 0.0, -3.561], [-5.036, 2.518, -3.561], [-2.518, 1.259, -2.67], [-2.518, 3.777, -2.67], [-7.553, -3.777, -2.67], [-7.553, -1.259, -2.67], [-7.553, 1.259, -2.67], [-5.036, -1.259, -2.67], [-5.036, 1.259, -2.67], [-2.518, -1.259, -2.67], [-3.777, 3.777, -1.78], [-1.259, 1.259, -1.78], [-8.812, -1.259, -1.78], [-6.294, -3.777, -1.78], [-6.294, -1.259, -1.78], [-6.294, 1.259, -1.78], [-3.777, -1.259, -1.78], [-3.777, 1.259, -1.78], [-1.259, 0.0, -0.89], [-1.259, 2.518, -0.89], [-8.812, 0.0, -0.89], [-6.294, -2.518, -0.89], [-6.294, 0.0, -0.89], [-6.294, 2.518, -0.89], [-3.777, 0.0, -0.89], [-3.777, 2.518, -0.89], [-2.518, 2.518, 0.0], [-10.071, 0.0, 0.0], [-7.553, -2.518, 0.0], [-7.553, 0.0, 0.0], [-5.036, -2.518, 0.0], [-5.036, 0.0, 0.0], [-5.036, 2.518, 0.0], [-2.518, 0.0, 0.0], [-2.518, 3.777, 0.89], [-7.553, -3.777, 0.89], [-7.553, -1.259, 0.89], [-7.553, 1.259, 0.89], [-5.036, -1.259, 0.89], [-5.036, 1.259, 0.89], [-2.518, -1.259, 0.89], [-2.518, 1.259, 0.89], [-1.259, 1.259, 1.78], [-8.812, -1.259, 1.78], [-6.294, -3.777, 1.78], [-6.294, -1.259, 1.78], [-6.294, 1.259, 1.78], [-3.777, -1.259, 1.78], [-3.777, 1.259, 1.78], [-3.777, 3.777, 1.78], [-8.812, -2.518, 2.67], [-8.812, 0.0, 2.67], [-6.294, -2.518, 2.67], [-6.294, 0.0, 2.67], [-6.294, 2.518, 2.67], [-3.777, 0.0, 2.67], [-3.777, 2.518, 2.67], [-1.259, 0.0, 2.67], [-10.071, 0.0, 3.561], [-7.553, -2.518, 3.561], [-7.553, 0.0, 3.561], [-5.036, -2.518, 3.561], [-5.036, 0.0, 3.561], [-5.036, 2.518, 3.561], [-2.518, 0.0, 3.561], [-2.518, 2.518, 3.561], [-2.518, 1.259, 4.449], [-5.035, 1.257, 4.452], [-7.552, 1.26, 4.452], [-2.518, -1.26, 4.449], [-7.553, -1.258, 4.452], [-5.036, -1.261, 4.452], [-2.517, 3.776, 4.449], [-7.552, -3.776, 4.449], [-3.777, -1.262, 5.341], [-6.293, 1.259, 5.345], [-6.295, -1.258, 5.346], [-6.293, -3.773, 5.341], [-3.776, 1.258, 5.34], [-8.812, -1.256, 5.34], [-1.259, 1.259, 5.335], [-3.775, 3.775, 5.335], [-6.296, 0.001, 6.239], [-3.773, -0.007, 6.228], [-6.297, -2.516, 6.237], [-1.257, -0.001, 6.218], [-8.814, 0.008, 6.228], [-6.294, 2.516, 6.237], [-1.26, 2.518, 6.227], [-3.774, 2.516, 6.229], [-7.561, -0.003, 7.128], [-2.509, -0.016, 7.108], [-5.037, -2.519, 7.127], [-5.028, -0.002, 7.125], [-7.562, -2.514, 7.129], [-5.028, 2.51, 7.127], [-2.516, 2.518, 7.111], [-10.076, 0.015, 7.108], [-2.495, -1.279, 8.02], [-5.034, -1.262, 8.012], [-7.556, 1.259, 8.011], [-7.574, -1.269, 8.03], [-5.014, 1.263, 8.025], [-2.516, 1.228, 7.98], [-7.575, -3.761, 8.023], [-2.519, 3.806, 7.98], [-8.857, -1.26, 8.909], [-3.764, -1.263, 8.906], [-6.284, 1.256, 8.907], [-1.3, 1.26, 8.91], [-3.733, 1.255, 8.909], [-3.735, 3.77, 8.909], [-6.302, -1.257, 8.914], [-6.306, -3.777, 8.909], [-1.646, 2.519, 9.812], [-8.832, -0.0, 9.753], [-1.252, -0.001, 9.749], [-3.75, -2.522, 9.774], [-6.293, 0.002, 9.759], [-6.304, -2.518, 9.779], [-3.39, 2.512, 9.791], [-3.763, -0.007, 9.75], [-7.554, -5.009, 10.574], [-2.526, -0.02, 10.574], [-7.548, 0.011, 10.567], [-5.031, -0.004, 10.581], [-1.198, 2.555, 11.038], [-3.727, -2.529, 10.967], [-6.289, -2.518, 10.972], [-3.832, 2.576, 11.036], [-3.635, 1.505, 12.94], [-7.227, -0.372, 13.437], [-3.031, 4.915, 13.584], [-4.013, -1.83, 14.187], [-1.242, 2.454, 12.904], [-6.322, -3.3, 14.254], [-6.137, -1.246, 15.809], [-4.509, 0.841, 16.223], [-7.865, 0.83, 16.49], [-8.539, -2.575, 15.535], [-6.349, 3.019, 16.87], [-3.98, 4.316, 17.057], [-5.941, -1.435, 18.492], [-3.553, -0.022, 18.571], [-1.966, 2.111, 19.194], [-5.434, 2.105, 19.235], [-3.853, 4.202, 19.811], [-9.012, 0.508, 20.011], [-3.44, -0.068, 21.245], [-1.077, 1.114, 21.551], [-7.135, -1.754, 22.065], [-3.064, 3.416, 22.284]]}}], "run_times": ["structure search with the learned potential PET-MAD, 2 runs (188 to 222 atoms): 1,419 to 1,446 s each on 16 vCPUs (AMD EPYC).", "r²SCAN relaxation in our DFT code (222 atoms): 921 s on 16 vCPUs (Intel Xeon).", "r²SCAN single point in our DFT code (222 atoms): 2,398 s on 16 vCPUs (Intel Xeon)."]}